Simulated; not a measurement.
{"formula": "La2Co2Ge", "space_group": "C2/c", "property": "orbital make-up of the electronic states", "method": {"name": "r²SCAN, with Löwdin's projections of the states", "program": "our DFT code", "known_error": "In our tests on 61 crystals, our DFT code and VASP agreed within 0.05 eV on a centre and 1 point on a share nine times in ten, but another choice of orbitals often changes a share by 10 to 60% of itself, and typically moves a centre by 0.1 eV, or by 0.3 for an early metal's d and 0.7 for a metal's p."}, "notes": ["Our DFT code projects the states on free atoms' orbitals, made orthogonal by Löwdin's method, and our own script averages over energy, so counts and shares are approximate.", "A shell's centre is the mean energy of the middle 80% of its filled states, over all its element's atoms, and its marks are the means around their 10% and 90% points. Its count includes its share of the bonds, so a formally empty shell has one too.", "Energies are from the Fermi level, and states are counted down to −12 eV, or −17 for La 5d, Ge 4s and Ge 4p. A shell may have gaps between its marks, so its centre is a mean and needn't be a level. Weight in a distant band can pull a mark far out, and the centre too.", "Densities of states are of both spins, and are converged to about 5%, except beside narrow peaks and in dips. Those at the Fermi level are averaged over about 0.1 eV, so beside a steep edge they take in its tail.", "The rest of the states lies in shells that aren't named, such as most elements' outer s, or in no orbital, as between the atoms. Most metals' empty p shells aren't projected on, so their neighbours' counts and shares take in part of that weight.", "The d shell of La is wide enough to take in part of the neighbours' states, so its weight in the filled states and at the Fermi level can be too high.", "The f shell of La is empty in the free atom, so its count is mixed in from other states, and its weight in the filled states and at the Fermi level depends much on the projection.", "The remaining notes are on the crystal's structure and ground state.", "r²SCAN puts the magnetic metals Cr, Fe and Co too low in energy beside many of their compounds, so one that has been made can seem unstable, most of all where that element is among its competing phases.", "r²SCAN can give a metal moments that are too large, or that the real one lacks, and can choose the wrong order."], "structure": {"cell": {"a": 9.377, "b": 5.709, "c": 7.897, "beta": 103.97}, "sites": [["La", "8f", 0.1461, 0.1438, 0.147], ["Co", "8f", 0.1473, 0.3618, 0.4992], ["Ge", "4e", 0, 0.6288, 0.25]], "relaxed_in": "r²SCAN", "starting_structure": "a calculated one from the Alexandria database"}, "values": {"filled_shells": {"La 5d": {"electrons_per_atom": 2.3, "centre_eV": -2.19, "lower_mark_eV": -5.8, "upper_mark_eV": -0.5}, "La 4f": {"electrons_per_atom": 0.2, "centre_eV": -1.43, "lower_mark_eV": -3.2, "upper_mark_eV": -0.3}, "Co 3d": {"electrons_per_atom": 7.8, "centre_eV": -1.84, "lower_mark_eV": -3.1, "upper_mark_eV": -0.6}, "Ge 4s": {"electrons_per_atom": 1.4, "centre_eV": -8.64, "lower_mark_eV": -9.0, "upper_mark_eV": -5.7}, "Ge 4p": {"electrons_per_atom": 3.0, "centre_eV": -2.54, "lower_mark_eV": -4.3, "upper_mark_eV": -0.7}}, "states_at_the_fermi_level_per_eV_per_atom": 0.64, "mean_states_per_eV_per_atom_in_ranges_from_the_fermi_level": {"−1.5 to 0 eV": 1.19, "−0.3 to 0 eV": 0.73, "0 to 0.3 eV": 0.66, "0 to 1.5 eV": 0.96}, "shares_at_the_fermi_level_percent": {"Co 3d": 50, "La 5d": 28, "Ge 4p": 9, "La 4f": 4, "Ge 4s": 1, "the rest": 9}, "states_at_the_fermi_level_per_eV_per_atom_of_its_element": {"La 5d": 0.44, "La 4f": 0.065, "Co 3d": 0.79, "Ge 4s": 0.022, "Ge 4p": 0.29}}, "ground_state": {"method": "r²SCAN", "program": "our DFT code", "energy_above_hull_meV_per_atom": 198, "magnetic_order": "antiferromagnetic"}, "notes_on_the_results": {"notes": ["Within 1.5 eV of the Fermi level the density of states, per eV and atom and averaged over about 0.1 eV, is highest (1.82) at the lower end of that range. Within 1.5 eV of the Fermi level it is lowest (0.60) at +0.05 eV."]}, "run_times": {"this_property": ["Our DFT code, r²SCAN single point with density of states (10 atoms, 320 k-points, 1,764-point k-mesh for the density of states, spin-polarised): 4.5 min on 16 vCPUs (AMD EPYC)."]}}